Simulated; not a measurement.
{"formula": "La5Ru2Sn", "space_group": "I4/mcm", "property": "electric field gradients and quadrupole couplings", "method": {"name": "r²SCAN", "program": "dft", "known_error": "In our tests on 74 crystals, 83 quadrupole couplings of various elements lay typically 10% from the measured ones, and within 25% four times in five, though small ones can be far off."}, "notes": ["The gradients are for atoms at rest. Vzz is the tensor's principal value of largest size. A coupling is the size of eQVzz/h, for the isotope's tabulated quadrupole moment Q (Stone, IAEA, INDC(NDS)-0833, 2021). A site's number counts its element's sites in the structure's order.", "Spin–orbit coupling is left out, which can move the gradients at and beside Sn. In our tests it moved some heavy elements' by next to nothing, and Bi's in Bi₂Se₃ by over half."], "caution": "Some of these results are doubtful; see the notes after them.", "values": {"sites": {"La1": {"Vzz_1e21_V_per_m2": -3.63, "asymmetry": 0.0, "Vzz_axis": "along c", "isotope": "139La", "quadrupole_coupling_size_MHz": 18.1, "highest_NQR_line_MHz": 3.88}, "La2": {"Vzz_1e21_V_per_m2": 11.1, "asymmetry": 0.26, "Vzz_axis": "towards a neighbouring Ru", "isotope": "139La", "quadrupole_coupling_size_MHz": 55.1, "highest_NQR_line_MHz": 11.7}, "Ru": {"Vzz_1e21_V_per_m2": -2.11, "asymmetry": 0.42, "isotope": "101Ru", "quadrupole_coupling_size_MHz": 23.4, "highest_NQR_line_MHz": 6.8}, "Sn": {"Vzz_1e21_V_per_m2": -3.42, "asymmetry": 0.0}}}, "structure": {"cell": {"a": 8.04, "c": 14.301}, "sites": [["La", "4c", 0, 0, 0], ["La", "16l", 0.162, 0.662, 0.1305], ["Ru", "8h", 0.3509, 0.8509, 0], ["Sn", "4a", 0, 0, 0.25]], "relaxed_in": "r²SCAN", "starting_structure": "a calculated one from the Alexandria database"}, "ground_state": {"method": "r²SCAN", "program": "dft", "energy_above_hull_meV_per_atom": 30, "magnetic_order": "none"}, "notes_on_the_results": {"notes": ["At Ru and Sn, a coarser mesh of k-points may change the gradient by up to a quarter, or by 0.04 × 10²¹ V/m² where it is small."]}, "run_times": {"this_property": ["r²SCAN single point with electric field gradients (16 atoms, 432 k-points): 21 s on 16 vCPUs (AMD EPYC).", "r²SCAN single point with electric field gradients (16 atoms, 200 k-points): 33 s on 4 vCPUs (AMD EPYC).", "Together these used 7.8 vCPU-minutes."]}}